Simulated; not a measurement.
{"material": "amorphous Hf₀.₇Ge₀.₃O₂ on GaN", "family": "amorphous insulators on GaN and silicon carbide", "design": {"channel": "GaN", "host": "Hf", "guest": "Ge", "share": 0.3, "nitrogen": 0}, "what": "one periodic stack of amorphous Hf₀.₇Ge₀.₃O₂ and GaN(0001), with two interfaces", "formula": "Ga120Hf26Ge11H18N120O83", "method": "Quenched from the melt with the learned potential PET-MAD, and partly relaxed in r²SCAN with the channel's inner planes held. The barriers use this stack's line-up, HSE06 edges for the channel, and dielectric-dependent PBE0 edges for the vibrating glass. The channel is two mirrored halves, whose backs are capped with hydrogen and face each other across a gap.", "check_against_measurements": {"summary": "Barriers for holes were compared with 18 photoemission values from three groups, mostly of simple oxides on GaN. A change of insulator within one group's values was 0.63 eV off, against 1.03 eV for predicting no change, but among the metal oxides alone it was hardly better than predicting no change. Barriers for electrons failed the same check (1.6 eV off, no better than no change), and oxynitrides, the interface's own dipole and the other properties are unchecked.", "properties": {"barrier for holes": {"bar": "missed, with an error in a change of 0.63 eV, where 0.5 was allowed and predicting no change gives 1.03", "least_change_taken_as_resolved": "0.65 eV"}}, "failed": {"barrier for electrons": "an error in a change of 1.63 eV, against a bar of 0.50 and 1.60 for predicting no change"}}, "known_limit": "Against 12 measured cases on GaN and SiC, ten of this method's conduction edges were within about 0.8 eV, as often high as low. MgO's was about 3 eV too low, and that of an oxide of Al and Ti 1.5 eV too high. So a change in the barrier for electrons between insulators was no better than predicting none.", "caveats": ["By our own rule, a cell is partly crystallised if its cations' strongest Bragg peak is over half a perfect crystal's. Glassy ones have 0.15 to 0.4 of it, and some lie between.", "The hybrid's gaps of these glasses can miss those of real films by about 2 eV either way. Silica's is 9.9 eV against a measured 8.9 (Afanas'ev and Stesmans, 2000), and MgO's barriers on GaN are 2.3 eV for holes and 0.1 for electrons, against a measured 1.2 and 2.8 (Supardan and colleagues, 2019)."], "against_photoemission": "This very pair wasn't compared. In the check's HfO₂ on GaN, the barrier for holes is 0.31 eV above the median of 2 series of measurements (whose values span 1.3 eV). This design may miss by another amount.", "quench_ps": 13.8, "partly_crystallised": false, "strongest_bragg_peak_of_the_cations": 0.281, "barriers_ev": {"electrons": 2.023, "holes": 0.882}, "r2scan_gap_at_one_k_point_ev": 2.288, "largest_force_left_ev_angstrom": 0.136, "structure_from_learned_potential": {"lattice_angstrom": [[9.567, 5.524, 0.0], [-9.567, 5.524, 0.0], [0.0, 0.0, 46.391]], "sites_fractional": [["Ga", 0.0052, 0.5119, 0.6073], ["Ga", 0.1734, 0.8369, 0.6019], ["Ga", 0.0021, 0.9994, 0.6036], ["Ga", 0.1733, 0.3294, 0.608], ["Ga", 0.3377, 0.6678, 0.6025], ["Ga", 0.3385, 0.1696, 0.6024], ["Ga", 0.5032, 0.503, 0.6051], ["Ga", 0.6705, 0.837, 0.6038], ["Ga", 0.5047, 0.0053, 0.6041], ["Ga", 0.6718, 0.3356, 0.6063], ["Ga", 0.8337, 0.6676, 0.6047], ["Ga", 0.8411, 0.172, 0.6053], ["N", 0.1705, 0.6671, 0.5901], ["N", 0.341, 0.0057, 0.5892], ["N", 0.1692, 0.1662, 0.5905], ["N", 0.3328, 0.4961, 0.591], ["N", 0.5042, 0.8388, 0.5907], ["N", 0.5071, 0.3382, 0.5915], ["N", 0.6692, 0.6693, 0.5904], ["N", 0.8359, 0.0045, 0.5906], ["N", 0.673, 0.17, 0.5912], ["N", 0.8368, 0.5019, 0.5917], ["N", 0.0025, 0.8316, 0.5905], ["N", 0.0096, 0.3422, 0.5943], ["Ga", 0.1665, 0.6657, 0.5485], ["Ga", 0.3347, 0.0009, 0.5479], ["Ga", 0.1668, 0.1671, 0.5487], ["Ga", 0.3326, 0.4982, 0.5491], ["Ga", 0.5008, 0.8345, 0.5486], ["Ga", 0.5019, 0.3346, 0.5491], ["Ga", 0.6669, 0.6667, 0.5487], ["Ga", 0.8333, 0.0008, 0.5487], ["Ga", 0.6677, 0.1673, 0.5491], ["Ga", 0.834, 0.5001, 0.5494], ["Ga", 0.9998, 0.8328, 0.5486], ["Ga", 0.0023, 0.3354, 0.5504], ["N", 0.0, 0.5, 0.535], ["N", 0.1667, 0.8333, 0.535], ["N", 0.0, 0.0, 0.535], ["N", 0.1667, 0.3333, 0.535], ["N", 0.3333, 0.6667, 0.535], ["N", 0.3333, 0.1667, 0.535], ["N", 0.5, 0.5, 0.535], ["N", 0.6667, 0.8333, 0.535], ["N", 0.5, 0.0, 0.535], ["N", 0.6667, 0.3333, 0.535], ["N", 0.8333, 0.6667, 0.535], ["N", 0.8333, 0.1667, 0.535], ["Ga", 0.0, 0.5, 0.4928], ["Ga", 0.1667, 0.8333, 0.4928], ["Ga", 0.0, 0.0, 0.4928], ["Ga", 0.1667, 0.3333, 0.4928], ["Ga", 0.3333, 0.6667, 0.4928], ["Ga", 0.3333, 0.1667, 0.4928], ["Ga", 0.5, 0.5, 0.4928], ["Ga", 0.6667, 0.8333, 0.4928], ["Ga", 0.5, 0.0, 0.4928], ["Ga", 0.6667, 0.3333, 0.4928], ["Ga", 0.8333, 0.6667, 0.4928], ["Ga", 0.8333, 0.1667, 0.4928], ["N", 0.1667, 0.6667, 0.479], ["N", 0.3333, 1.0, 0.479], ["N", 0.1667, 0.1667, 0.479], ["N", 0.3333, 0.5, 0.479], ["N", 0.5, 0.8333, 0.479], ["N", 0.5, 0.3333, 0.479], ["N", 0.6667, 0.6667, 0.479], ["N", 0.8333, 1.0, 0.479], ["N", 0.6667, 0.1667, 0.479], ["N", 0.8333, 0.5, 0.479], ["N", 0.0, 0.8333, 0.479], ["N", 1.0, 0.3333, 0.479], ["Ga", 0.1667, 0.6667, 0.4369], ["Ga", 0.3333, 1.0, 0.4369], ["Ga", 0.1667, 0.1667, 0.4369], ["Ga", 0.3333, 0.5, 0.4369], ["Ga", 0.5, 0.8333, 0.4369], ["Ga", 0.5, 0.3333, 0.4369], ["Ga", 0.6667, 0.6667, 0.4369], ["Ga", 0.8333, 1.0, 0.4369], ["Ga", 0.6667, 0.1667, 0.4369], ["Ga", 0.8333, 0.5, 0.4369], ["Ga", 0.0, 0.8333, 0.4369], ["Ga", 1.0, 0.3333, 0.4369], ["N", 0.0, 0.5, 0.4231], ["N", 0.1667, 0.8333, 0.4231], ["N", 0.0, 0.0, 0.4231], ["N", 0.1667, 0.3333, 0.4231], ["N", 0.3333, 0.6667, 0.4231], ["N", 0.3333, 0.1667, 0.4231], ["N", 0.5, 0.5, 0.4231], ["N", 0.6667, 0.8333, 0.4231], ["N", 0.5, 0.0, 0.4231], ["N", 0.6667, 0.3333, 0.4231], ["N", 0.8333, 0.6667, 0.4231], ["N", 0.8333, 0.1667, 0.4231], ["Ga", 0.0, 0.5, 0.3809], ["Ga", 0.1667, 0.8333, 0.3809], ["Ga", 0.0, 0.0, 0.3809], ["Ga", 0.1667, 0.3333, 0.3809], ["Ga", 0.3333, 0.6667, 0.3809], ["Ga", 0.3333, 0.1667, 0.3809], ["Ga", 0.5, 0.5, 0.3809], ["Ga", 0.6667, 0.8333, 0.3809], ["Ga", 0.5, 0.0, 0.3809], ["Ga", 0.6667, 0.3333, 0.3809], ["Ga", 0.8333, 0.6667, 0.3809], ["Ga", 0.8333, 0.1667, 0.3809], ["N", 0.1667, 0.6667, 0.3671], ["N", 0.3333, 1.0, 0.3671], ["N", 0.1667, 0.1667, 0.3671], ["N", 0.3333, 0.5, 0.3671], ["N", 0.5, 0.8333, 0.3671], ["N", 0.5, 0.3333, 0.3671], ["N", 0.6667, 0.6667, 0.3671], ["N", 0.8333, 1.0, 0.3671], ["N", 0.6667, 0.1667, 0.3671], ["N", 0.8333, 0.5, 0.3671], ["N", 0.0, 0.8333, 0.3671], ["N", 1.0, 0.3333, 0.3671], ["H", 0.3333, 1.0, 0.3451], ["H", 0.1667, 0.1667, 0.3451], ["H", 0.3333, 0.5, 0.3451], ["H", 0.5, 0.8333, 0.3451], ["H", 0.6667, 0.6667, 0.3451], ["H", 0.6667, 0.1667, 0.3451], ["H", 0.8333, 0.5, 0.3451], ["H", 0.0, 0.8333, 0.3451], ["H", 1.0, 0.3333, 0.3451], ["Ga", 0.0064, 0.4999, 0.9962], ["Ga", 0.1699, 0.8351, 0.9994], ["Ga", 0.0023, 0.0022, 0.0041], ["Ga", 0.1685, 0.334, 0.9999], ["Ga", 0.3342, 0.6691, 0.9988], ["Ga", 0.3365, 0.168, 0.0015], ["Ga", 0.5002, 0.5013, 0.0028], ["Ga", 0.672, 0.8342, 0.0008], ["Ga", 0.5029, 0.999, 0.0009], ["Ga", 0.6635, 0.3309, 0.9977], ["Ga", 0.8329, 0.6645, 0.9999], ["Ga", 0.8385, 0.1699, 0.0027], ["N", 0.1671, 0.6666, 0.013], ["N", 0.3371, 0.001, 0.0141], ["N", 0.1701, 0.1708, 0.0148], ["N", 0.3311, 0.502, 0.0136], ["N", 0.5021, 0.8311, 0.0134], ["N", 0.503, 0.3344, 0.0145], ["N", 0.6701, 0.6683, 0.0149], ["N", 0.8347, 0.0013, 0.0158], ["N", 0.667, 0.1687, 0.0135], ["N", 0.8357, 0.4964, 0.0108], ["N", 0.0011, 0.8309, 0.0137], ["N", 0.0056, 0.3376, 0.0138], ["Ga", 0.1664, 0.6661, 0.0552], ["Ga", 0.3336, 0.9997, 0.0561], ["Ga", 0.1677, 0.1683, 0.0566], ["Ga", 0.3324, 0.5005, 0.0559], ["Ga", 0.4999, 0.8324, 0.0558], ["Ga", 0.5011, 0.3333, 0.0562], ["Ga", 0.6678, 0.6675, 0.0565], ["Ga", 0.833, 0.9999, 0.0571], ["Ga", 0.6662, 0.1674, 0.0559], ["Ga", 0.8341, 0.4989, 0.0546], ["Ga", 0.0003, 0.832, 0.056], ["Ga", 0.0016, 0.3351, 0.0558], ["N", 0.0, 0.5, 0.0698], ["N", 0.1667, 0.8333, 0.0698], ["N", 0.0, 0.0, 0.0698], ["N", 0.1667, 0.3333, 0.0698], ["N", 0.3333, 0.6667, 0.0698], ["N", 0.3333, 0.1667, 0.0698], ["N", 0.5, 0.5, 0.0698], ["N", 0.6667, 0.8333, 0.0698], ["N", 0.5, 0.0, 0.0698], ["N", 0.6667, 0.3333, 0.0698], ["N", 0.8333, 0.6667, 0.0698], ["N", 0.8333, 0.1667, 0.0698], ["Ga", 0.0, 0.5, 0.112], ["Ga", 0.1667, 0.8333, 0.112], ["Ga", 0.0, 0.0, 0.112], ["Ga", 0.1667, 0.3333, 0.112], ["Ga", 0.3333, 0.6667, 0.112], ["Ga", 0.3333, 0.1667, 0.112], ["Ga", 0.5, 0.5, 0.112], ["Ga", 0.6667, 0.8333, 0.112], ["Ga", 0.5, 0.0, 0.112], ["Ga", 0.6667, 0.3333, 0.112], ["Ga", 0.8333, 0.6667, 0.112], ["Ga", 0.8333, 0.1667, 0.112], ["N", 0.1667, 0.6667, 0.1258], ["N", 0.3333, 1.0, 0.1258], ["N", 0.1667, 0.1667, 0.1258], ["N", 0.3333, 0.5, 0.1258], ["N", 0.5, 0.8333, 0.1258], ["N", 0.5, 0.3333, 0.1258], ["N", 0.6667, 0.6667, 0.1258], ["N", 0.8333, 1.0, 0.1258], ["N", 0.6667, 0.1667, 0.1258], ["N", 0.8333, 0.5, 0.1258], ["N", 0.0, 0.8333, 0.1258], ["N", 1.0, 0.3333, 0.1258], ["Ga", 0.1667, 0.6667, 0.168], ["Ga", 0.3333, 1.0, 0.168], ["Ga", 0.1667, 0.1667, 0.168], ["Ga", 0.3333, 0.5, 0.168], ["Ga", 0.5, 0.8333, 0.168], ["Ga", 0.5, 0.3333, 0.168], ["Ga", 0.6667, 0.6667, 0.168], ["Ga", 0.8333, 1.0, 0.168], ["Ga", 0.6667, 0.1667, 0.168], ["Ga", 0.8333, 0.5, 0.168], ["Ga", 0.0, 0.8333, 0.168], ["Ga", 1.0, 0.3333, 0.168], ["N", 0.0, 0.5, 0.1818], ["N", 0.1667, 0.8333, 0.1818], ["N", 0.0, 0.0, 0.1818], ["N", 0.1667, 0.3333, 0.1818], ["N", 0.3333, 0.6667, 0.1818], ["N", 0.3333, 0.1667, 0.1818], ["N", 0.5, 0.5, 0.1818], ["N", 0.6667, 0.8333, 0.1818], ["N", 0.5, 0.0, 0.1818], ["N", 0.6667, 0.3333, 0.1818], ["N", 0.8333, 0.6667, 0.1818], ["N", 0.8333, 0.1667, 0.1818], ["Ga", 0.0, 0.5, 0.2239], ["Ga", 0.1667, 0.8333, 0.2239], ["Ga", 0.0, 0.0, 0.2239], ["Ga", 0.1667, 0.3333, 0.2239], ["Ga", 0.3333, 0.6667, 0.2239], ["Ga", 0.3333, 0.1667, 0.2239], ["Ga", 0.5, 0.5, 0.2239], ["Ga", 0.6667, 0.8333, 0.2239], ["Ga", 0.5, 0.0, 0.2239], ["Ga", 0.6667, 0.3333, 0.2239], ["Ga", 0.8333, 0.6667, 0.2239], ["Ga", 0.8333, 0.1667, 0.2239], ["N", 0.1667, 0.6667, 0.2377], ["N", 0.3333, 1.0, 0.2377], ["N", 0.1667, 0.1667, 0.2377], ["N", 0.3333, 0.5, 0.2377], ["N", 0.5, 0.8333, 0.2377], ["N", 0.5, 0.3333, 0.2377], ["N", 0.6667, 0.6667, 0.2377], ["N", 0.8333, 1.0, 0.2377], ["N", 0.6667, 0.1667, 0.2377], ["N", 0.8333, 0.5, 0.2377], ["N", 0.0, 0.8333, 0.2377], ["N", 1.0, 0.3333, 0.2377], ["H", 0.3333, 1.0, 0.2597], ["H", 0.1667, 0.1667, 0.2597], ["H", 0.3333, 0.5, 0.2597], ["H", 0.5, 0.8333, 0.2597], ["H", 0.6667, 0.6667, 0.2597], ["H", 0.6667, 0.1667, 0.2597], ["H", 0.8333, 0.5, 0.2597], ["H", 0.0, 0.8333, 0.2597], ["H", 1.0, 0.3333, 0.2597], ["O", 0.8447, 0.1801, 0.9638], ["Hf", 0.7117, 0.0417, 0.9397], ["O", 0.4765, 0.6166, 0.7467], ["O", 0.8045, 0.4319, 0.7616], ["O", 0.3465, 0.1586, 0.6424], ["O", 0.4552, 0.5173, 0.9089], ["O", 0.2825, 0.3601, 0.8481], ["O", 0.8108, 0.6663, 0.9597], ["O", 0.5639, 0.5633, 0.8583], ["O", 0.2006, 0.1367, 0.8085], ["O", 0.8405, 0.183, 0.6457], ["O", 0.5808, 0.3655, 0.9052], ["Hf", 0.2593, 0.0218, 0.8833], ["Hf", 0.1964, 0.5045, 0.9356], ["O", 0.8293, 0.9926, 0.915], ["O", 0.6788, 0.3149, 0.8157], ["O", 0.984, 0.7276, 0.7444], ["O", 0.683, 0.1685, 0.9135], ["Ge", 0.5696, 0.2231, 0.9249], ["Hf", 0.1525, 0.8663, 0.7145], ["O", 0.4866, 0.2981, 0.7504], ["Hf", 0.9202, 0.873, 0.757], ["O", 0.4583, 0.3232, 0.8099], ["Hf", 0.6284, 0.3955, 0.7786], ["O", 0.4069, 0.0665, 0.9178], ["O", 0.7238, 0.704, 0.9116], ["Hf", 0.9612, 0.5356, 0.7359], ["Hf", 0.7645, 0.0517, 0.7303], ["Ge", 0.9058, 0.6092, 0.6684], ["O", 0.1456, 0.675, 0.7135], ["Hf", 0.2276, 0.6557, 0.6754], ["O", 0.4082, 0.657, 0.6918], ["Ge", 0.2967, 0.3272, 0.8059], ["O", 0.2125, 0.6145, 0.836], ["O", 0.0277, 0.5887, 0.6461], ["O", 0.4024, 0.5391, 0.7995], ["O", 0.6638, 0.0946, 0.8335], ["O", 0.2235, 0.8254, 0.8984], ["O", 0.7557, 0.8702, 0.866], ["Hf", 0.0381, 0.2772, 0.7661], ["O", 0.8626, 0.0208, 0.6928], ["O", 0.9699, 0.9707, 0.6414], ["O", 0.6825, 0.5966, 0.7798], ["O", 0.1099, 0.4519, 0.6803], ["Ge", 0.5089, 0.6577, 0.6603], ["O", 0.7114, 0.8663, 0.9614], ["O", 0.4856, 0.5058, 0.6442], ["O", 0.6597, 0.8144, 0.6438], ["O", 0.3983, 0.2981, 0.6959], ["O", 0.0384, 0.2346, 0.8835], ["Hf", 0.3451, 0.8628, 0.9353], ["Ge", 0.6891, 0.184, 0.6611], ["O", 0.3256, 0.1721, 0.9623], ["Hf", 0.3215, 0.7624, 0.8679], ["O", 0.9729, 0.7809, 0.6859], ["O", 0.8073, 0.6524, 0.6447], ["Ge", 0.5599, 0.6495, 0.7803], ["Hf", 0.1202, 0.4002, 0.8562], ["O", 0.9186, 0.0584, 0.8333], ["O", 0.722, 0.1638, 0.6961], ["O", 0.644, 0.6979, 0.6894], ["Hf", 0.9996, 0.2487, 0.6842], ["Hf", 0.301, 0.1961, 0.7326], ["O", 0.1453, 0.2145, 0.7009], ["Hf", 0.5757, 0.7054, 0.8844], ["O", 0.4977, 0.5142, 0.9643], ["Hf", 0.4871, 0.1377, 0.8272], ["O", 0.882, 0.2417, 0.7917], ["Ge", 0.5613, 0.736, 0.7189], ["Ge", 0.3322, 0.9962, 0.6604], ["O", 0.6323, 0.3353, 0.9567], ["Hf", 0.8423, 0.858, 0.6708], ["Hf", 0.8671, 0.8536, 0.939], ["O", 0.6995, 0.3332, 0.6456], ["O", 0.3626, 0.6731, 0.6417], ["O", 0.4208, 0.0442, 0.7921], ["O", 0.0856, 0.9784, 0.8567], ["O", 0.0135, 0.0098, 0.9643], ["O", 0.5051, 0.7912, 0.8498], ["O", 0.2729, 0.2092, 0.9017], ["O", 0.0515, 0.9719, 0.9115], ["O", 0.219, 0.0345, 0.6838], ["O", 0.0451, 0.4964, 0.957], ["Hf", 0.2483, 0.5922, 0.7937], ["O", 0.0976, 0.9957, 0.737], ["O", 0.1645, 0.2724, 0.6473], ["Hf", 0.1778, 0.1598, 0.9398], ["O", 0.3545, 0.9479, 0.8523], ["O", 0.3328, 0.0168, 0.7355], ["O", 0.4507, 0.7934, 0.9038], ["O", 0.3581, 0.7744, 0.7766], ["O", 0.4149, 0.1924, 0.8621], ["O", 0.6443, 0.8179, 0.7947], ["Hf", 0.9526, 0.0337, 0.8794], ["Hf", 0.456, 0.9625, 0.7568], ["O", 0.2, 0.8461, 0.9607], ["O", 0.7426, 0.8338, 0.7363], ["O", 0.6559, 0.0937, 0.7587], ["O", 0.1778, 0.3324, 0.9566], ["O", 0.0975, 0.4975, 0.7637], ["O", 0.321, 0.8771, 0.6878], ["O", 0.1488, 0.3676, 0.8077], ["O", 0.5171, 0.0454, 0.646], ["O", 0.9287, 0.3627, 0.8468], ["O", 0.2253, 0.8495, 0.6393], ["Ge", 0.2603, 0.2174, 0.6712], ["O", 0.3288, 0.677, 0.9571], ["Hf", 0.4325, 0.3783, 0.8755], ["Hf", 0.6213, 0.5221, 0.9355], ["Hf", 0.6898, 0.9244, 0.8304], ["O", 0.5213, 0.9859, 0.9604], ["O", 0.8609, 0.4986, 0.6976], ["O", 0.237, 0.2932, 0.7643], ["O", 0.9545, 0.868, 0.7991], ["Ge", 0.0427, 0.0104, 0.8209], ["O", 0.9501, 0.2702, 0.7265], ["Ge", 0.8068, 0.266, 0.821], ["O", 0.5532, 0.8904, 0.7239], ["O", 0.195, 0.537, 0.8917], ["O", 0.9197, 0.0647, 0.7599]]}, "structure_after_r2scan": {"lattice_angstrom": [[9.567, 5.524, 0.0], [-9.567, 5.524, 0.0], [0.0, 0.0, 46.391]], "sites_fractional": [["Ga", 0.0002, 0.5091, 0.6071], ["Ga", 0.1686, 0.8334, 0.6019], ["Ga", 0.997, 0.9965, 0.6041], ["Ga", 0.1691, 0.3267, 0.608], ["Ga", 0.3328, 0.6649, 0.6024], ["Ga", 0.3343, 0.1666, 0.6027], ["Ga", 0.4991, 0.5006, 0.6051], ["Ga", 0.6658, 0.8341, 0.6038], ["Ga", 0.4997, 0.0019, 0.6042], ["Ga", 0.6674, 0.333, 0.6061], ["Ga", 0.8287, 0.6645, 0.6044], ["Ga", 0.8361, 0.1691, 0.6057], ["N", 0.166, 0.6642, 0.59], ["N", 0.3367, 0.0026, 0.5893], ["N", 0.165, 0.163, 0.5907], ["N", 0.329, 0.494, 0.5909], ["N", 0.4997, 0.836, 0.5907], ["N", 0.5028, 0.3355, 0.5916], ["N", 0.6649, 0.667, 0.5903], ["N", 0.8317, 0.0023, 0.5907], ["N", 0.6685, 0.1671, 0.5913], ["N", 0.8325, 0.499, 0.5915], ["N", 0.9983, 0.8293, 0.5906], ["N", 0.0051, 0.3393, 0.5944], ["Ga", 0.166, 0.6654, 0.5485], ["Ga", 0.3344, 0.0007, 0.548], ["Ga", 0.1663, 0.1667, 0.5489], ["Ga", 0.3323, 0.498, 0.5491], ["Ga", 0.5004, 0.8343, 0.5487], ["Ga", 0.5013, 0.3344, 0.5492], ["Ga", 0.6663, 0.6664, 0.5487], ["Ga", 0.8328, 0.0006, 0.5489], ["Ga", 0.6672, 0.1669, 0.5492], ["Ga", 0.8335, 0.4998, 0.5494], ["Ga", 0.9993, 0.8327, 0.5487], ["Ga", 0.0018, 0.3351, 0.5505], ["N", 0.0, 0.5, 0.535], ["N", 0.1667, 0.8333, 0.535], ["N", 0.0, 0.0, 0.535], ["N", 0.1667, 0.3333, 0.535], ["N", 0.3333, 0.6667, 0.535], ["N", 0.3333, 0.1667, 0.535], ["N", 0.5, 0.5, 0.535], ["N", 0.6667, 0.8333, 0.535], ["N", 0.5, 0.0, 0.535], ["N", 0.6667, 0.3333, 0.535], ["N", 0.8333, 0.6667, 0.535], ["N", 0.8333, 0.1667, 0.535], ["Ga", 0.0, 0.5, 0.4928], ["Ga", 0.1667, 0.8333, 0.4928], ["Ga", 0.0, 0.0, 0.4928], ["Ga", 0.1667, 0.3333, 0.4928], ["Ga", 0.3333, 0.6667, 0.4928], ["Ga", 0.3333, 0.1667, 0.4928], ["Ga", 0.5, 0.5, 0.4928], ["Ga", 0.6667, 0.8333, 0.4928], ["Ga", 0.5, 0.0, 0.4928], ["Ga", 0.6667, 0.3333, 0.4928], ["Ga", 0.8333, 0.6667, 0.4928], ["Ga", 0.8333, 0.1667, 0.4928], ["N", 0.1667, 0.6667, 0.479], ["N", 0.3333, 1.0, 0.479], ["N", 0.1667, 0.1667, 0.479], ["N", 0.3333, 0.5, 0.479], ["N", 0.5, 0.8333, 0.479], ["N", 0.5, 0.3333, 0.479], ["N", 0.6667, 0.6667, 0.479], ["N", 0.8333, 1.0, 0.479], ["N", 0.6667, 0.1667, 0.479], ["N", 0.8333, 0.5, 0.479], ["N", 0.0, 0.8333, 0.479], ["N", 1.0, 0.3333, 0.479], ["Ga", 0.1667, 0.6667, 0.4369], ["Ga", 0.3333, 1.0, 0.4369], ["Ga", 0.1667, 0.1667, 0.4369], ["Ga", 0.3333, 0.5, 0.4369], ["Ga", 0.5, 0.8333, 0.4369], ["Ga", 0.5, 0.3333, 0.4369], ["Ga", 0.6667, 0.6667, 0.4369], ["Ga", 0.8333, 1.0, 0.4369], ["Ga", 0.6667, 0.1667, 0.4369], ["Ga", 0.8333, 0.5, 0.4369], ["Ga", 0.0, 0.8333, 0.4369], ["Ga", 1.0, 0.3333, 0.4369], ["N", 0.0, 0.5, 0.4231], ["N", 0.1667, 0.8333, 0.4231], ["N", 0.0, 0.0, 0.4231], ["N", 0.1667, 0.3333, 0.4231], ["N", 0.3333, 0.6667, 0.4231], ["N", 0.3333, 0.1667, 0.4231], ["N", 0.5, 0.5, 0.4231], ["N", 0.6667, 0.8333, 0.4231], ["N", 0.5, 0.0, 0.4231], ["N", 0.6667, 0.3333, 0.4231], ["N", 0.8333, 0.6667, 0.4231], ["N", 0.8333, 0.1667, 0.4231], ["Ga", 0.0, 0.5, 0.3809], ["Ga", 0.1667, 0.8333, 0.3809], ["Ga", 0.0, 0.0, 0.3809], ["Ga", 0.1667, 0.3333, 0.3809], ["Ga", 0.3333, 0.6667, 0.3809], ["Ga", 0.3333, 0.1667, 0.3809], ["Ga", 0.5, 0.5, 0.3809], ["Ga", 0.6667, 0.8333, 0.3809], ["Ga", 0.5, 0.0, 0.3809], ["Ga", 0.6667, 0.3333, 0.3809], ["Ga", 0.8333, 0.6667, 0.3809], ["Ga", 0.8333, 0.1667, 0.3809], ["N", 0.1667, 0.6667, 0.3671], ["N", 0.3333, 1.0, 0.3671], ["N", 0.1667, 0.1667, 0.3671], ["N", 0.3333, 0.5, 0.3671], ["N", 0.5, 0.8333, 0.3671], ["N", 0.5, 0.3333, 0.3671], ["N", 0.6667, 0.6667, 0.3671], ["N", 0.8333, 1.0, 0.3671], ["N", 0.6667, 0.1667, 0.3671], ["N", 0.8333, 0.5, 0.3671], ["N", 0.0, 0.8333, 0.3671], ["N", 1.0, 0.3333, 0.3671], ["H", 0.3333, 1.0, 0.3451], ["H", 0.1667, 0.1667, 0.3451], ["H", 0.3333, 0.5, 0.3451], ["H", 0.5, 0.8333, 0.3451], ["H", 0.6667, 0.6667, 0.3451], ["H", 0.6667, 0.1667, 0.3451], ["H", 0.8333, 0.5, 0.3451], ["H", 0.0, 0.8333, 0.3451], ["H", 1.0, 0.3333, 0.3451], ["Ga", 0.0089, 0.4996, 0.9951], ["Ga", 0.1665, 0.8334, 0.9997], ["Ga", 0.9985, 0.9999, 0.0041], ["Ga", 0.1668, 0.3336, 0.9993], ["Ga", 0.3328, 0.6693, 0.9987], ["Ga", 0.3343, 0.1674, 0.0012], ["Ga", 0.4971, 0.5012, 0.0034], ["Ga", 0.6687, 0.8345, 0.0011], ["Ga", 0.4996, 0.9986, 0.0006], ["Ga", 0.6613, 0.3308, 0.9975], ["Ga", 0.8297, 0.6629, 0.9994], ["Ga", 0.836, 0.1699, 0.0025], ["N", 0.166, 0.6663, 0.0131], ["N", 0.3344, 0.0003, 0.0141], ["N", 0.1675, 0.1695, 0.0146], ["N", 0.3281, 0.5015, 0.0139], ["N", 0.4998, 0.832, 0.0136], ["N", 0.5009, 0.334, 0.0145], ["N", 0.6681, 0.6683, 0.0149], ["N", 0.8325, 0.0016, 0.0158], ["N", 0.6642, 0.1681, 0.0134], ["N", 0.8357, 0.4959, 0.0101], ["N", 0.9976, 0.8292, 0.0138], ["N", 0.0041, 0.3366, 0.0136], ["Ga", 0.1661, 0.6658, 0.0551], ["Ga", 0.3334, 0.9997, 0.0559], ["Ga", 0.1674, 0.1683, 0.0564], ["Ga", 0.3316, 0.5004, 0.056], ["Ga", 0.4995, 0.8326, 0.0558], ["Ga", 0.5007, 0.333, 0.0562], ["Ga", 0.6678, 0.6677, 0.0564], ["Ga", 0.8327, 0.0002, 0.057], ["Ga", 0.6658, 0.1672, 0.0557], ["Ga", 0.8344, 0.4989, 0.0543], ["Ga", 0.9998, 0.8317, 0.056], ["Ga", 0.0016, 0.3351, 0.0556], ["N", 0.0, 0.5, 0.0698], ["N", 0.1667, 0.8333, 0.0698], ["N", 0.0, 0.0, 0.0698], ["N", 0.1667, 0.3333, 0.0698], ["N", 0.3333, 0.6667, 0.0698], ["N", 0.3333, 0.1667, 0.0698], ["N", 0.5, 0.5, 0.0698], ["N", 0.6667, 0.8333, 0.0698], ["N", 0.5, 0.0, 0.0698], ["N", 0.6667, 0.3333, 0.0698], ["N", 0.8333, 0.6667, 0.0698], ["N", 0.8333, 0.1667, 0.0698], ["Ga", 0.0, 0.5, 0.112], ["Ga", 0.1667, 0.8333, 0.112], ["Ga", 0.0, 0.0, 0.112], ["Ga", 0.1667, 0.3333, 0.112], ["Ga", 0.3333, 0.6667, 0.112], ["Ga", 0.3333, 0.1667, 0.112], ["Ga", 0.5, 0.5, 0.112], ["Ga", 0.6667, 0.8333, 0.112], ["Ga", 0.5, 0.0, 0.112], ["Ga", 0.6667, 0.3333, 0.112], ["Ga", 0.8333, 0.6667, 0.112], ["Ga", 0.8333, 0.1667, 0.112], ["N", 0.1667, 0.6667, 0.1258], ["N", 0.3333, 1.0, 0.1258], ["N", 0.1667, 0.1667, 0.1258], ["N", 0.3333, 0.5, 0.1258], ["N", 0.5, 0.8333, 0.1258], ["N", 0.5, 0.3333, 0.1258], ["N", 0.6667, 0.6667, 0.1258], ["N", 0.8333, 1.0, 0.1258], ["N", 0.6667, 0.1667, 0.1258], ["N", 0.8333, 0.5, 0.1258], ["N", 0.0, 0.8333, 0.1258], ["N", 1.0, 0.3333, 0.1258], ["Ga", 0.1667, 0.6667, 0.168], ["Ga", 0.3333, 1.0, 0.168], ["Ga", 0.1667, 0.1667, 0.168], ["Ga", 0.3333, 0.5, 0.168], ["Ga", 0.5, 0.8333, 0.168], ["Ga", 0.5, 0.3333, 0.168], ["Ga", 0.6667, 0.6667, 0.168], ["Ga", 0.8333, 1.0, 0.168], ["Ga", 0.6667, 0.1667, 0.168], ["Ga", 0.8333, 0.5, 0.168], ["Ga", 0.0, 0.8333, 0.168], ["Ga", 1.0, 0.3333, 0.168], ["N", 0.0, 0.5, 0.1818], ["N", 0.1667, 0.8333, 0.1818], ["N", 0.0, 0.0, 0.1818], ["N", 0.1667, 0.3333, 0.1818], ["N", 0.3333, 0.6667, 0.1818], ["N", 0.3333, 0.1667, 0.1818], ["N", 0.5, 0.5, 0.1818], ["N", 0.6667, 0.8333, 0.1818], ["N", 0.5, 0.0, 0.1818], ["N", 0.6667, 0.3333, 0.1818], ["N", 0.8333, 0.6667, 0.1818], ["N", 0.8333, 0.1667, 0.1818], ["Ga", 0.0, 0.5, 0.2239], ["Ga", 0.1667, 0.8333, 0.2239], ["Ga", 0.0, 0.0, 0.2239], ["Ga", 0.1667, 0.3333, 0.2239], ["Ga", 0.3333, 0.6667, 0.2239], ["Ga", 0.3333, 0.1667, 0.2239], ["Ga", 0.5, 0.5, 0.2239], ["Ga", 0.6667, 0.8333, 0.2239], ["Ga", 0.5, 0.0, 0.2239], ["Ga", 0.6667, 0.3333, 0.2239], ["Ga", 0.8333, 0.6667, 0.2239], ["Ga", 0.8333, 0.1667, 0.2239], ["N", 0.1667, 0.6667, 0.2377], ["N", 0.3333, 1.0, 0.2377], ["N", 0.1667, 0.1667, 0.2377], ["N", 0.3333, 0.5, 0.2377], ["N", 0.5, 0.8333, 0.2377], ["N", 0.5, 0.3333, 0.2377], ["N", 0.6667, 0.6667, 0.2377], ["N", 0.8333, 1.0, 0.2377], ["N", 0.6667, 0.1667, 0.2377], ["N", 0.8333, 0.5, 0.2377], ["N", 0.0, 0.8333, 0.2377], ["N", 1.0, 0.3333, 0.2377], ["H", 0.3333, 1.0, 0.2597], ["H", 0.1667, 0.1667, 0.2597], ["H", 0.3333, 0.5, 0.2597], ["H", 0.5, 0.8333, 0.2597], ["H", 0.6667, 0.6667, 0.2597], ["H", 0.6667, 0.1667, 0.2597], ["H", 0.8333, 0.5, 0.2597], ["H", 0.0, 0.8333, 0.2597], ["H", 1.0, 0.3333, 0.2597], ["O", 0.8381, 0.1814, 0.9636], ["Hf", 0.7027, 0.0438, 0.9398], ["O", 0.4567, 0.6052, 0.7466], ["O", 0.7824, 0.4257, 0.7612], ["O", 0.3364, 0.1508, 0.6426], ["O", 0.4187, 0.5066, 0.9108], ["O", 0.2585, 0.3537, 0.8484], ["O", 0.7977, 0.6608, 0.9594], ["O", 0.5396, 0.5519, 0.8605], ["O", 0.1789, 0.1276, 0.8096], ["O", 0.8293, 0.1773, 0.6461], ["O", 0.5527, 0.3563, 0.9062], ["Hf", 0.2365, 0.0107, 0.8832], ["Hf", 0.2181, 0.5073, 0.9343], ["O", 0.8153, 0.9896, 0.9153], ["O", 0.6531, 0.3047, 0.8154], ["O", 0.9618, 0.7189, 0.7437], ["O", 0.6669, 0.1664, 0.9138], ["Ge", 0.5497, 0.216, 0.9255], ["Hf", 0.1322, 0.8578, 0.714], ["O", 0.4646, 0.29, 0.7511], ["Hf", 0.9005, 0.8656, 0.7565], ["O", 0.4342, 0.3151, 0.8098], ["Hf", 0.608, 0.3904, 0.7788], ["O", 0.3889, 0.0592, 0.9174], ["O", 0.6965, 0.697, 0.9127], ["Hf", 0.9397, 0.5278, 0.7357], ["Hf", 0.742, 0.0412, 0.73], ["Ge", 0.8874, 0.5982, 0.6678], ["O", 0.1258, 0.6661, 0.7131], ["Hf", 0.2112, 0.6482, 0.6754], ["O", 0.3907, 0.6461, 0.6919], ["Ge", 0.272, 0.3174, 0.8053], ["O", 0.184, 0.6059, 0.8359], ["O", 0.0149, 0.5826, 0.6461], ["O", 0.3764, 0.5302, 0.7995], ["O", 0.6379, 0.0855, 0.8339], ["O", 0.2048, 0.8184, 0.8989], ["O", 0.7264, 0.8637, 0.8674], ["Hf", 0.013, 0.267, 0.7664], ["O", 0.8467, 0.013, 0.6929], ["O", 0.9558, 0.9637, 0.6416], ["O", 0.6594, 0.5898, 0.7811], ["O", 0.0941, 0.4438, 0.68], ["Ge", 0.494, 0.651, 0.6602], ["O", 0.7008, 0.8677, 0.9619], ["O", 0.4732, 0.5002, 0.644], ["O", 0.6466, 0.8082, 0.6436], ["O", 0.3854, 0.2844, 0.6959], ["O", 0.0102, 0.221, 0.8811], ["Hf", 0.3312, 0.8572, 0.9352], ["Ge", 0.6767, 0.1779, 0.6612], ["O", 0.3176, 0.164, 0.9621], ["Hf", 0.2945, 0.7516, 0.8674], ["O", 0.9552, 0.7704, 0.6852], ["O", 0.7917, 0.643, 0.6439], ["Ge", 0.5353, 0.6407, 0.7807], ["Hf", 0.0948, 0.3914, 0.8559], ["O", 0.8911, 0.0379, 0.8326], ["O", 0.6981, 0.1521, 0.6964], ["O", 0.6279, 0.6908, 0.6893], ["Hf", 0.9874, 0.2413, 0.6845], ["Hf", 0.2821, 0.1867, 0.7326], ["O", 0.1334, 0.2086, 0.7009], ["Hf", 0.5488, 0.6966, 0.8851], ["O", 0.4853, 0.5101, 0.965], ["Hf", 0.4584, 0.1296, 0.8265], ["O", 0.8556, 0.2304, 0.7918], ["Ge", 0.5419, 0.725, 0.7189], ["Ge", 0.32, 0.9884, 0.6607], ["O", 0.622, 0.3324, 0.9569], ["Hf", 0.8268, 0.8515, 0.6708], ["Hf", 0.8504, 0.8478, 0.9386], ["O", 0.6905, 0.3286, 0.6456], ["O", 0.3499, 0.6678, 0.6417], ["O", 0.3963, 0.0288, 0.7921], ["O", 0.0622, 0.9649, 0.8565], ["O", 0.0004, 0.0, 0.9645], ["O", 0.4776, 0.7788, 0.8502], ["O", 0.2463, 0.1984, 0.9017], ["O", 0.0305, 0.9602, 0.9112], ["O", 0.1995, 0.0233, 0.6828], ["O", 0.0643, 0.496, 0.9573], ["Hf", 0.2217, 0.5825, 0.7938], ["O", 0.0764, 0.987, 0.736], ["O", 0.1549, 0.2657, 0.6471], ["Hf", 0.1646, 0.1489, 0.9407], ["O", 0.3282, 0.9383, 0.8519], ["O", 0.3119, 0.0079, 0.7356], ["O", 0.4213, 0.7762, 0.904], ["O", 0.336, 0.7616, 0.7762], ["O", 0.3902, 0.1843, 0.8623], ["O", 0.6187, 0.8088, 0.7955], ["Hf", 0.9293, 0.0219, 0.8787], ["Hf", 0.4343, 0.9513, 0.7565], ["O", 0.187, 0.8392, 0.9609], ["O", 0.7208, 0.8239, 0.7366], ["O", 0.6335, 0.0828, 0.7584], ["O", 0.1774, 0.3263, 0.9568], ["O", 0.0722, 0.4875, 0.7638], ["O", 0.3059, 0.8698, 0.6885], ["O", 0.1233, 0.3571, 0.8079], ["O", 0.5063, 0.0385, 0.6458], ["O", 0.9031, 0.3556, 0.8464], ["O", 0.2151, 0.8416, 0.6395], ["Ge", 0.2477, 0.2081, 0.6711], ["O", 0.3354, 0.6825, 0.9577], ["Hf", 0.4023, 0.3659, 0.8762], ["Hf", 0.6053, 0.516, 0.9359], ["Hf", 0.6632, 0.9156, 0.8309], ["O", 0.5106, 0.9876, 0.9599], ["O", 0.841, 0.488, 0.6971], ["O", 0.212, 0.2815, 0.7649], ["O", 0.9403, 0.8557, 0.7982], ["Ge", 0.0204, 0.996, 0.8207], ["O", 0.9305, 0.2598, 0.7262], ["Ge", 0.7806, 0.2557, 0.821], ["O", 0.5311, 0.8784, 0.7237], ["O", 0.1797, 0.5275, 0.8912], ["O", 0.8981, 0.055, 0.7601]]}, "definitions": "The barrier for holes is the channel's valence edge less the insulator's, and that for electrons is the insulator's conduction edge less the channel's. By our own rule, the glass's valence edge passes over one filled level for every 20 anions, which in oxides usually puts it 0.2 to 0.7 eV under the highest, and with nitrogen can put it further. Its conduction edge passes over up to as many empty levels that are spread over fewer than ten atoms.", "run_times": ["r²SCAN and HSE06 on the channel's crystal (4 atoms): 11 s on 16 vCPUs (Intel Xeon).", "melt, quench and vibrations of the glass with PET-MAD, 6 runs (102 atoms): 838 to 933 s each on 4 vCPUs (Intel Xeon).", "r²SCAN relaxation of the glass in the DFT code, 6 runs (102 atoms): 213 to 309 s each on 16 vCPUs (AMD EPYC).", "levels of the glass in the DFT code, once with HSE06 and twice with dielectric-dependent PBE0, 6 runs (102 atoms): 456 to 827 s each on 16 vCPUs (AMD EPYC, Intel Xeon).", "melt and quench of the insulator on the channel with PET-MAD, 10 runs (288 atoms): 649 to 4,787 s each on 16 vCPUs (AMD EPYC, Intel Xeon).", "r²SCAN relaxation of the stack in the DFT code, 10 runs (378 atoms): 371 to 829 s each on 16 vCPUs (AMD EPYC, Intel Xeon)."]}